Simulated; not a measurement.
{"formula": "K2Zn3(SeO3)4", "space_group": "C2/c", "property": "refractive index and optical absorption", "method": {"name": "r²SCAN by independent particles, moved to HSE06's gap, without excitons, local fields, phonons or spin–orbit coupling", "program": "dft", "known_error": "In our tests on 54 crystals with direct gaps over 1.2 eV, it missed the refractive index measured below the gap by 3% on average, while Abbe numbers were about a quarter too high, and absorption near the edge was often only half the measured."}, "notes": ["Local fields, which are strong in a molecule or a molecular ion, would lower the index most along its bonds, and can halve the birefringence.", "Coordinates of k are in the reciprocal axes of the conventional cell.", "The remaining notes are on the crystal's structure and ground state.", "The gap in r²SCAN is typically 20 to 30% too narrow, by our tests."], "values": {"refractive_index_at_long_wavelengths": 1.74, "electronic_permittivity": 3.04, "refractive_index_at_589_nm": 1.77, "refractive_index_at_589_nm_by_polarisation": {"at 30° from a": 1.7, "at 27° from c": 1.8, "along b": 1.81}, "birefringence_at_long_wavelengths": 0.101, "birefringence_at_589_nm": 0.108, "abbe_number": 38, "onset_of_direct_absorption_at_1_per_μm_eV": 5.72, "onset_above_band_gap_eV": 0.03, "onset_of_direct_absorption_at_10_per_μm_eV": 5.96, "direct_absorption_at_589_nm_per_μm": 0, "efficiency_of_an_ideal_solar_cell_0.5_μm_thick_by_direct_absorption_percent": 0.0}, "structure": {"cell": {"a": 11.438, "b": 8.662, "c": 13.706, "beta": 93.16}, "sites": [["K", "8f", 0.2115, 0.01, 0.4812], ["Zn", "4e", 0, 0.005, 0.25], ["Zn", "8f", 0.0264, 0.3484, 0.3989], ["Se", "8f", 0.0204, 0.3025, 0.6308], ["Se", "8f", 0.1975, 0.216, 0.2208], ["O", "8f", 0.0645, 0.1452, 0.8549], ["O", "8f", 0.082, 0.4363, 0.9073], ["O", "8f", 0.0872, 0.2669, 0.5246], ["O", "8f", 0.1131, 0.2021, 0.3215], ["O", "8f", 0.1353, 0.3629, 0.1526], ["O", "8f", 0.1386, 0.0569, 0.166]], "relaxed_in": "r²SCAN", "starting_structure": "a calculated one from the Materials Project"}, "ground_state": {"method": "r²SCAN", "program": "dft", "energy_above_hull_meV_per_atom": 0, "magnetic_order": "none"}, "notes_on_the_results": {"notes": ["Every transition is moved up by 1.03 eV, which makes the least direct gap 5.68 eV, as in HSE06. That is also its band gap.", "The transition across r²SCAN's least direct gap, at the zone-boundary point k = (1, 0, 0), is forbidden or nearly so: its Kane energy 2|p|²/m is under 0.01 eV. The first transition at that point whose mean Kane energy is 1 eV or more lies 0.50 eV higher.", "Some polarisation reaches 1 per μm at 5.70 eV, and at 5.78 eV all of them do, a spread of 0.08 eV. The first polarisation lies nearly perpendicular to the bc plane and the last nearly perpendicular to the ab plane, 76° apart.", "Up to 13 eV, the mean ε₂, smoothed by 0.1 eV, has a peak of 3.4 at 6.8 eV.", "The onsets share the error of HSE06's gap. In our tests on crystals other than halides to which it gave 4 to 6 eV, HSE06 missed 14 measured band gaps by 0.4 eV on average, nearly always too narrow, and 28 edges of absorption by as much, either way."]}, "run_times": {"this_property": ["HSE06 single point with band energies (42 atoms, 9 k-points, bands at 7 k-points): 64 s on 16 vCPUs (AMD EPYC).", "r²SCAN single point with independent-particle optics (42 atoms, 30 k-points, 328 bands, k·p interpolation between the k-points): 51 s on 16 vCPUs (AMD EPYC).", "r²SCAN single point with independent-particle optics (42 atoms, 30 k-points, 1 k-point for the optics, 85 empty bands): 28 s on 16 vCPUs (AMD EPYC).", "Together these used 38 vCPU-minutes."]}}